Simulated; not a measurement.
{"formula": "NaPbB5O9", "space_group": "P2_1/c", "property": "point defect", "of": {"defect": "N on O's site", "site": ["O", "4e", 0.4309, 0.6264, 0.7312]}, "method": {"name": "HSE06 supercell at one k-point, with the atoms held where r²SCAN left them after a search in PBEsol, and corrected for its size", "program": "VASP 6.6.1, with our DFT code for the band gap and the permittivities, and pydefect 0.10.1 for the correction"}, "notes": ["Only the nearest neighbours are listed, so longer bonds may be left out.", "The remaining notes are on the crystal's structure and ground state.", "The gap in r²SCAN is typically 20 to 30% too narrow, by our tests.", "With spin–orbit coupling a gap in r²SCAN is usually too narrow, so it needn't be nearer the real one than the gap without."], "caution": "Some of these results are doubtful; see the notes after them.", "structure": {"cell": {"a": 6.525, "b": 13.067, "c": 8.594, "beta": 104.74}, "sites": [["Na", "4e", 0.0351, 0.0886, 0.3704], ["Pb", "4e", 0.4107, 0.7112, 0.4442], ["B", "4e", 0.0449, 0.1516, 0.8535], ["B", "4e", 0.0806, 0.2455, 0.1178], ["B", "4e", 0.2934, 0.5516, 0.7538], ["B", "4e", 0.3349, 0.1129, 0.7257], ["B", "4e", 0.4105, 0.562, 0.1314], ["O", "4e", 0.0044, 0.6733, 0.4933], ["O", "4e", 0.0107, 0.7436, 0.7556], ["O", "4e", 0.0828, 0.5636, 0.7211], ["O", "4e", 0.2463, 0.1934, 0.6024], ["O", "4e", 0.267, 0.1287, 0.8706], ["O", "4e", 0.2722, 0.0139, 0.6492], ["O", "4e", 0.3334, 0.6526, 0.0731], ["O", "4e", 0.3715, 0.0426, 0.3181], ["O", "4e", 0.4309, 0.6264, 0.7312]], "relaxed_in": "r²SCAN", "starting_structure": "a measured one from the Crystallography Open Database"}, "values": {"host_band_gap_eV": 5.95, "stable_charges": [3, 2, 1, 0, -1], "transition_levels": [{"charges": "+3/+2", "above_valence_band_eV": 0.08, "below_conduction_band_eV": 5.86}, {"charges": "+2/+1", "above_valence_band_eV": 0.78, "below_conduction_band_eV": 5.16}, {"charges": "+1/0", "above_valence_band_eV": 1.02, "below_conduction_band_eV": 4.93}, {"charges": "0/-1", "above_valence_band_eV": 1.53, "below_conduction_band_eV": 4.42}]}, "ground_state": {"method": "r²SCAN", "program": "our DFT code", "energy_above_hull_meV_per_atom": 0, "magnetic_order": "none"}, "notes_on_the_results": {"notes": ["Charges from +3 to −1 were calculated, in a supercell of 128 atoms whose images lie 9.4 Å apart. There, at one mean-value k-point, away from Γ, VASP relaxed 17 defect structures with PBEsol, and then, with r²SCAN, the best at each charge that the defect held. A relaxation stops, often at its first step in the second functional, once it is predicted to gain under 4 meV more in the first or 8 meV in the second, and that gain is counted. One that runs out of steps may have up to 50 meV left. The size correction (after Kumagai and Oba) uses a static permittivity of 6.2 to 10.6 by axis. Of three sites it is on the one that is lowest at a charge of −1, by 1.03 and 1.07 eV in PBEsol. Its other charges were started only there, and on another site its levels may differ. Of the nine sites that O has, only three were calculated.", "VASP then ran HSE06 on five of the defect's structures and on the perfect cell, with the atoms held. Those are the states that were stable in r²SCAN or might become so, and the hybrid hasn't tested any other charge. The valence-band top is the perfect cell's highest level, moved by r²SCAN's step from its k-point to the true top, and the gap of 5.9 eV is HSE06's by our DFT code. These values leave out spin–orbit coupling, which narrows the ground state's gap by 0.43 eV.", "As the Fermi level rises through the gap, the defect's charge goes from +3 to +2, then +1, then 0, then −1. (+3/+2) lies 0.08 eV above the valence-band top and 5.86 eV below the conduction-band bottom. (+2/+1) lies 0.78 eV above the valence-band top and 5.16 eV below the conduction-band bottom. (+1/0) lies 1.02 eV above the valence-band top and 4.93 eV below the conduction-band bottom. (0/−1) lies 1.53 eV above the valence-band top and 4.42 eV below the conduction-band bottom.", "Counting from the valence-band top, the study from r²SCAN's energies, in the same gap, has (+3/+2) at 0.32 eV; (+2/+1) at 0.82 eV; (+1/0) at 0.92 eV; (0/−1) at 1.64 eV.", "At a charge of −1, it has 2 B at 1.41 to 1.51 Å, where O had 2 B at 1.37 to 1.49 Å. At a charge of 0, with one unpaired electron and 67% of the atoms' spin on one N, it has 2 B at 1.47 to 1.53 Å, where O had 2 B at 1.37 to 1.49 Å. At a charge of +1, it has 2 B at 1.48 to 1.55 Å and 1 O at 1.57 Å, where O had 2 B at 1.37 to 1.49 Å, and one O atom has moved 0.9 Å towards the defect's site. At a charge of +2, with one unpaired electron and 85% of the atoms' spin on one N and one O, it has 1 O at 1.38 Å and 2 B at 1.51 Å, where O had 2 B at 1.37 to 1.49 Å, and lies 0.3 Å off the site, and one O atom has moved 1.1 Å towards the defect's site. At a charge of +3, it has 1 O at 1.29 Å and 2 B at 1.52 Å, where O had 2 B at 1.37 to 1.49 Å, and lies 0.5 Å off the site, and one O atom has moved 1.6 Å off its site.", "At a charge of +3, HSE06 leaves a force of 1.3 eV/Å, net of any in the perfect cell, on an atom, so that state might gain up to some tenths of an eV by relaxing.", "That near the valence-band top, and at so high a charge, (+3/+2) may not lie in the gap at all, given the error of the correction for the cell's size.", "In the study in r²SCAN, the last hole at a charge of +3, +2 and +1 is bound hardly more deeply, if at all, than one that traps itself in the perfect crystal, which gains 1.08 eV with its self-interaction avoided. So it may belong or pass to the host, and those charges may not be stable. In such a compound of Pb, HSE06's gap may be too wide as well as too narrow, and the levels' depths err with it.", "The remaining notes are on the crystal's structure and ground state.", "The ground state's band edges weren't searched for again with spin–orbit coupling, so its gap with that may be too wide."], "on_the_method": {"known_error": "Only two deep acceptors' levels were checked, which were 0.06 and 0.13 eV deeper than measured."}}, "run_times": {"this_property": ["Our DFT code, r²SCAN single point (64 atoms, 20 k-points): 11 s on 16 vCPUs (AMD EPYC).", "Our DFT code, HSE06 single point with band energies (64 atoms, 8 k-points, bands at 1 k-point): 4.0 min on 32 vCPUs (AMD EPYC).", "Our DFT code, r²SCAN single point with band energies (64 atoms, 45 k-points, bands at 4 k-points): 17 s on 16 vCPUs (AMD EPYC).", "Our DFT code, r²SCAN DFPT Γ-point phonons, permittivity and Born charges with their ground state (64 atoms, 20 k-points, further k-points of its own for the field's response): 5.8 min on 16 vCPUs (AMD EPYC).", "pydefect, finite-size charge corrections, 23 runs: 2 to 5 s each on 4 vCPUs, summing to 75 s.", "Its runs, timed or not, include those on the perfect crystal, and the semilocal search for the defect's structures."]}}